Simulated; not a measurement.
{"formula": "Ba2HoNbO6", "space_group": "Fm-3m", "property": "phonon spectrum", "method": {"name": "harmonic phonons by finite displacements in r²SCAN", "program": "Our DFT code for the forces and phonopy 4.13 for the interpolation, with our own scripts for the force constants and sums", "known_error": "In our tests of r²SCAN, 11 of 136 crystals with a measured structure had an imaginary mode, and in 7 crystals whose lowest mode was at 20i to 73i cm⁻¹, VASP's lay within 9 cm⁻¹ of it."}, "notes": ["The force constants are from frozen waves at 8 distinct wavevectors, on a superlattice that is at least 23 Å across.", "The LO–TO splitting is from Born charges and ε∞ found by perturbation theory in our DFT code with r²SCAN.", "The zone's boundary is listed only where a wave doubles the cell.", "The dispersion's lines are in the reciprocal axes of the conventional cell, and run from Γ up to the wave that doubles the primitive cell. At ζ = 0 the longitudinal modes have their shift for that direction.", "A negative frequency is an imaginary one.", "Our tests of these vibrations against measurement had no crystal with a partly filled 4f shell in the core.", "The remaining notes are on the crystal's structure and ground state.", "Ho is calculated as trivalent, with its 4f electrons held in the core, so their moment and levels are left out. Its PAW file is pslibrary's, regenerated with an added f projector that was set by agreement with VASP.", "The gap in r²SCAN is usually too narrow, but the 4f levels that are left out, above all Pr's and Tb's, can really lie inside a wide gap, and make the real one narrower still."], "caution": "Some of these results are doubtful; see the notes after them.", "values": {"has_imaginary_modes": true, "most_imaginary_frequency_cm-1": -69, "most_imaginary_at": "Γ", "highest_frequency_cm-1": 812, "optical_frequencies_at_gamma_cm-1": [-69, -69, -69, 92, 92, 92, 95, 95, 95, 167, 167, 167, 181, 181, 181, 292, 292, 292, 375, 375, 375, 520, 520, 520, 556, 556, 812], "frequencies_at_zone_boundary_cm-1": {"X": [33, 71, 71, 76, 76, 76, 99, 99, 114, 130, 177, 177, 198, 198, 198, 206, 206, 219, 324, 324, 334, 334, 413, 414, 507, 507, 510, 564, 715, 792], "L": [75, 75, 75, 75, 79, 87, 102, 114, 114, 139, 139, 149, 173, 174, 174, 208, 244, 244, 309, 309, 344, 344, 401, 402, 538, 538, 544, 544, 747, 782]}, "dispersion_cm-1": {"(ζ, 0, 0)": {"ζ = 0": [-69, -69, -69, 0, 0, 0, 92, 92, 95, 95, 95, 120, 167, 167, 181, 181, 181, 250, 292, 292, 375, 375, 375, 383, 520, 520, 556, 556, 702, 812], "ζ = 1/2": [-43, 52, 52, 82, 82, 86, 100, 100, 102, 108, 108, 149, 175, 175, 202, 203, 208, 208, 302, 302, 360, 360, 395, 402, 514, 514, 540, 560, 715, 801], "ζ = 1": [33, 71, 71, 76, 76, 76, 99, 99, 114, 130, 177, 177, 198, 198, 198, 206, 206, 219, 324, 324, 334, 334, 413, 414, 507, 507, 510, 564, 715, 792]}, "(ζ, ζ, 0)": {"ζ = 0": [-69, -69, -69, 0, 0, 0, 92, 92, 95, 95, 95, 120, 167, 167, 181, 181, 181, 250, 292, 292, 375, 375, 375, 383, 520, 520, 556, 556, 702, 812], "ζ = 1/2": [65, 66, 75, 81, 85, 97, 100, 109, 110, 123, 140, 155, 159, 194, 197, 204, 224, 247, 300, 306, 344, 352, 402, 406, 511, 535, 546, 552, 733, 789], "ζ = 1": [33, 71, 71, 76, 76, 76, 99, 99, 114, 130, 177, 177, 198, 198, 198, 206, 206, 219, 324, 324, 334, 334, 413, 414, 507, 507, 510, 564, 715, 792]}, "(ζ, ζ, ζ)": {"ζ = 0": [-69, -69, -69, 0, 0, 0, 92, 92, 95, 95, 95, 120, 167, 167, 181, 181, 181, 250, 292, 292, 375, 375, 375, 383, 520, 520, 556, 556, 702, 812], "ζ = 1/4": [35, 52, 52, 65, 65, 81, 89, 89, 94, 112, 112, 121, 170, 176, 176, 217, 217, 238, 293, 293, 365, 365, 387, 395, 526, 526, 553, 553, 720, 802], "ζ = 1/2": [75, 75, 75, 75, 79, 87, 102, 114, 114, 139, 139, 149, 173, 174, 174, 208, 244, 244, 309, 309, 344, 344, 401, 402, 538, 538, 544, 544, 747, 782]}}, "density_of_states": {"bin_width_cm-1": 50, "percent_of_modes": [1, 22, 13, 13, 10, 2, 10, 4, 5, 0, 10, 3, 0, 0, 3, 3, 0], "percent_imaginary": 0.5}, "mean_frequency_cm-1": null, "zero_point_energy_meV_per_atom": null, "vibrational_entropy_J_per_K_mol_atoms": null, "isochoric_heat_capacity_J_per_K_mol_atoms": null}, "structure": {"cell": {"a": 8.439}, "sites": [["Ba", "8c", 0.25, 0.25, 0.25], ["Ho", "4a", 0, 0, 0], ["Nb", "4b", 0.5, 0.5, 0.5], ["O", "24e", 0.2635, 0, 0]], "relaxed_in": "r²SCAN", "starting_structure": "a calculated one from the Materials Project"}, "ground_state": {"method": "r²SCAN", "program": "our DFT code", "energy_above_hull_meV_per_atom": 0, "magnetic_order_without_4f_moments": "none"}, "notes_on_the_results": {"notes": ["There are imaginary modes at 2 of the 8 wavevectors that were calculated. The lowest calculated mode is 69i cm⁻¹ at Γ. It has 100% of its kinetic energy on O. O moves furthest. So the crystal would distort at 0 K, unless zero-point motion prevents it. Heat can make such a structure stable, which harmonic phonons can't show.", "The optical frequencies at Γ are without the shift of the longitudinal modes, which takes none above the highest.", "The sums over the modes don't count as values, since they need every mode to be real. With every imaginary mode, which is 0.5% of all, taken as a real one of the same size, the sums over the zone give a mean frequency of 272 cm⁻¹, a zero-point energy of 50.6 meV per atom, and at 298 K an entropy of 27.6 and a heat capacity of 20.9 J/(K·mol of atoms). The lowest gap in the spectrum runs from 253 to 289 cm⁻¹."]}, "run_times": {"this_property": ["Our DFT code, r²SCAN single point, 13 runs: from 7 s (10 atoms, 4×4×4 k-mesh) to 25 s (20 atoms, 32 k-points) on 4 vCPUs (AMD EPYC), summing to 4.3 min.", "Our DFT code, r²SCAN single point, 25 runs (40 atoms, 16 k-points): 9 to 21 s each on 16 vCPUs (AMD EPYC), summing to 6.7 min.", "Our DFT code, r²SCAN DFPT permittivity and Born charges with their ground state (10 atoms, 4×4×4 k-mesh, 4×4×4 k-mesh for the field's response in a reduced basis, 8×8×8 k-mesh for the sum of the electric susceptibility): 74 s on 4 vCPUs (AMD EPYC).", "phonopy, phonon spectrum and thermal properties from given force constants (10 atoms): 2 s on 4 vCPUs (AMD EPYC).", "phonopy, phonon density of states from given force constants (10 atoms): 3 s on 4 vCPUs (AMD EPYC).", "phonopy, phonon dispersion from given force constants (10 atoms): 2 s on 4 vCPUs (AMD EPYC).", "Together these used 2.2 vCPU-hours."]}}